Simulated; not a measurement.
{"formula": "FeVSbO6", "space_group": "P4_2nm", "property": "electronic permittivity and Born charges", "method": {"name": "HSE06 perturbation theory, with the ions held, on the structure from r²SCAN+U (U = 2.5 eV on Fe and 1 eV on V), in its magnetic order", "program": "dft", "known_error": "In our tests of HSE06 on 15 magnetic insulators, beside four in which it gave no value or didn't finish, the electronic permittivity was typically 6% from the measured one, and no crystal's mean error was much over 10%, except in two compounds of Eu, whose values were 20 and 51% too high."}, "notes": ["The indices and the reflectance, at normal incidence, hold well below the gap and above the vibrations, and the polarisability is by Clausius and Mossotti's relation. A single permittivity is a mean over directions, and the single index and the reflectance follow from the mean electronic permittivity. The principal indices are listed lowest first, and the birefringence is their spread.", "Tensors have x along a and y in the plane of a and b, and a Born tensor is that of the atom at its site's listed position, with a row for each direction of the field. An element's sites are numbered in the structure's order.", "The structure's stability wasn't tested in HSE06.", "The values leave out spin–orbit coupling.", "The remaining notes are on the crystal's structure and ground state.", "In our tests on oxides, the gap in r²SCAN with a U missed measured ones by 0.5 eV on average, and was about as often too wide as too narrow.", "r²SCAN+U can choose the wrong magnetic order, or give one to a crystal that really has none."], "values": {"electronic_permittivity": 5.46, "refractive_index": 2.34, "principal_refractive_indices": [2.295, 2.295, 2.414], "birefringence": 0.119, "reflectance_below_the_gap": 0.16, "electronic_polarisability_Å3_per_formula_unit": 13.7, "electronic_permittivity_tensor": [[5.27, 0, 0], [0, 5.27, 0], [0, 0, 5.83]], "born_charges_e": [{"site": "Fe", "mean": 4.2, "tensor": [[4.05, -0.47, 0], [-0.47, 4.05, 0], [0, 0, 4.5]]}, {"site": "V", "mean": 5.84, "tensor": [[5.74, -1.53, 0], [-1.53, 5.74, 0], [0, 0, 6.04]]}, {"site": "Sb", "mean": 5.55, "tensor": [[5.49, -0.45, 0], [-0.45, 5.49, 0], [0, 0, 5.66]]}, {"site": "O1", "mean": -2.47, "tensor": [[-2.27, -0.9, -0.43], [-0.9, -2.27, -0.43], [-0.48, -0.48, -2.86]]}, {"site": "O2", "mean": -2.54, "tensor": [[-2.34, -0.93, 0.3], [-0.93, -2.34, 0.3], [0.42, 0.42, -2.92]]}, {"site": "O3", "mean": -2.79, "tensor": [[-3.02, -1.7, -0.12], [-1.7, -3.02, -0.12], [-0.04, -0.04, -2.32]]}]}, "structure": {"cell": {"a": 4.574, "c": 9.153}, "sites": [["Fe", "2a", 0, 0, 0], ["V", "2a", 0, 0, 0.3317], ["Sb", "2a", 0, 0, 0.6643], ["O", "4c", 0.1916, 0.1916, 0.4941], ["O", "4c", 0.1951, 0.1951, 0.1679], ["O", "4c", 0.2044, 0.2044, 0.8276]], "relaxed_in": "r²SCAN+U (U = 2.5 eV on Fe and 1 eV on V)", "starting_structure": "a calculated one from the Materials Project"}, "ground_state": {"method": "r²SCAN+U", "program": "dft", "energy_above_hull_meV_per_atom": 0, "magnetic_order": "antiferromagnetic"}, "run_times": {"this_property": ["HSE06 single point (36 atoms, 16 k-points, spin-polarised): 3.1 min on 16 vCPUs (AMD EPYC).", "HSE06 DFPT permittivity and Born charges with their ground state (36 atoms, 16 k-points, further k-points of its own for the field's response, spin-polarised): 5.2 min on 32 vCPUs (Intel Xeon).", "Together these used 3.6 vCPU-hours."]}}